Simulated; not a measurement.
{"title": "Ligand swap with a co-reactant, on α-cristobalite SiO₂(101) with 4.9 single silanols per nm²: first MoCl₅ binds at O–H and loses Cl as HCl; and in this step SiH₄ swaps H for the grafted group's Cl", "sort": "ligand swap with a co-reactant", "process": "Steps of this sort occur in a co-reactant's half-cycle of atomic layer deposition. These molecules and this surface are one of many combinations that were calculated for comparison, and need not be a working process.", "equation": "O–MoCl₄* + SiH₄ → O–MoHCl₃* + SiH₃Cl", "notation": "A star marks what is bound to the surface. The atoms before a grafted atom count the surface's hydrogens that its ligands have taken, and it may be bonded to more.", "surface": "α-cristobalite SiO₂(101) with 4.9 single silanols per nm², carrying the product of O–H* + MoCl₅ → O–MoCl₄* + HCl. Its Mo atom is bonded to one O of the face's own", "molecules": ["MoCl₅, molybdenum pentachloride", "SiH₄, silane"], "series": [{"series": "on α-cristobalite SiO₂(101) with 4.9 single silanols per nm²: first MCl₅ binds at O–H and loses Cl as HCl; and in this step SiH₄ swaps H for the grafted group's Cl", "what_changes": "the central atom M", "here": "Mo"}, {"series": "on α-cristobalite SiO₂(101) with 4.9 single silanols per nm²: first a precursor of Mo binds at O–H and loses Cl as HCl; and in this step SiH₄ swaps H for the grafted group's Cl", "what_changes": "the rest of the precursor", "here": "MoCl₅"}, {"series": "on α-cristobalite SiO₂(101) with 4.9 single silanols per nm²: first MoCl₅ binds at O–H and loses Cl as HCl; and in this step a molecule swaps H for the grafted group's Cl", "what_changes": "the molecule", "here": "SiH₄"}], "method": {"slab": "The slab was cut from the bulk crystal, with two sheets of tetrahedra. Its lowest layers are held at the bulk's places, and their cut bonds are capped with H. Its top was annealed with the learned potential PET-MAD-S 1.6, and r²SCAN+rVV10 then chose among several forms. The cell has r²SCAN+rVV10's own lattice constants. For this record DFT relaxed all but the 40 held atoms of the slab's 116 (MoSi₃₂H₁₅O₆₄Cl₄), in a periodic cell of 12.86 by 12.86 Å at 99° (1.63 nm²) that is 27.5 Å high.", "dft": "Plane-wave PAW DFT in our DFT code, with a cutoff of 540 eV (around which the plane waves fade out), the Γ point alone, Gaussian smearing of 0.01 eV and a dipole correction. Each gas is one molecule in a box, at the same cutoff. Structures were converged on r²SCAN+rVV10's own forces, to 0.03 eV/Å unless a doubt says otherwise, by our optimiser, in which a learned potential only chooses the next point. Each energy is then a single point with a search for lower electronic states, magnetic ones included. The values in HSE06-D3(BJ), rev-vdW-DF2 and RPBE are such single points on r²SCAN+rVV10's structures, and not those methods' own minima or saddles. RPBE has no dispersion term, so can put a state that dispersion binds, as it does a large adsorbed molecule, far too high.", "search": "Paths were searched with the potential PET-MAD (PET-MAD-S 1.6, learned from r²SCAN without spin), with D3(BJ) added. From 4 choices of reacting atoms it relaxed 224 poses with the bonds half made, tried to climb from 33 of them to saddles, and drove the bonds from 20 other starts, and found 33 paths, repeats included. A second learned potential made 163 further searches for saddles and relaxed 200 poses of the adsorbed gas. 5 of the lowest paths were then tried in DFT. The record gives one that runs downhill from the gas if there is one, and otherwise the lowest, preferring those without side reactions. Each saddle has a negative curvature in DFT, and was followed down on both sides. A lower path, or another reaction altogether, may exist. Any barrier between the gas and the path's start wasn't searched for in DFT. For the product and adsorbed gas, DFT also began from a like step's form, with this step's elements put in and relaxed on a learned potential.", "clusters": "A value “on a cluster” is the slab's in HSE06-D3(BJ), plus the named method's less HSE06-D3(BJ)'s on H9Cl4MoO2Si2, which is cut from each structure around the reacting atoms, with H on its 4 cut bonds. A gas is its own cluster. Those runs are our DFT code's, all-electron and scalar-relativistic, with the functionals in x2c-TZVPPall with added diffuse functions, and with no counterpoise correction. CCSD(T) is on restricted Hartree–Fock orbitals, with a frozen core and frozen natural orbitals, in x2c-TZVPPall, and MP2 adds the step to x2c-QZVPPall with diffuse functions, without extrapolating. Whatever the cluster leaves out, such as most of a molecule's binding by dispersion, stays the hybrid's. As a test of the cut, the change from r²SCAN+rVV10 to HSE06-D3(BJ) in the barrier differs by 0.02 eV between cluster and slab, or 2% of that value.", "zero_point_terms": "They are harmonic, from the vibrations of 11 atoms at and around the reacting bonds, with all the others held. Each is for r²SCAN+rVV10's own states, and needn't suit a method whose value is between others."}, "known_errors": ["This sort of step hasn't been checked against measurements. Where 17 of our saddles' energies from the gas were set against experiments, mostly for small molecules on silicon and metals, r²SCAN+rVV10 was off by 0.38 eV on average (70% of their mean size), and too low in 16. On the same structures the error was 0.30 eV (55%) in rev-vdW-DF2, 0.28 eV (51%) in RPBE.", "In 97 random steps of this kind, searched with one potential, a second search with twice the tries found a path more than 0.1 eV lower, or one with no barrier, in 16, where barriers averaged 0.9 eV. Three slower ones hadn't ended, and neither search can find a mechanism that wasn't among its routes.", "On our structures, mostly of non-metals, VASP's single points repeated 133 of r²SCAN+rVV10's barriers to 0.008 eV on average (1% of their mean size), and 159 reaction energies to 0.012 eV (1%). A finer k-mesh moved such values by under 0.01 eV on average (under 1%), and by 0.17 eV at most.", "Energies are electronic ones, extrapolated to no smearing, with no zero-point, thermal or entropy terms and no spin–orbit coupling. They hold for this slab and coverage, and the slab's size wasn't varied for this case."], "reacting_bonds": {"site_and_mechanism": "through a ring of four atoms", "bonds_to_form": ["Mo112–H118", "Si117–Cl114"], "bonds_to_break": ["H118–Si117"], "bonds_free_to_break_or_stay": ["Mo112–Cl114"]}, "outcome": "One saddle was found on the path.", "values": [{"quantity": "barrier", "definition": "The energy of the saddle less that of the adsorbed complex. The path itself starts 0.12 eV above the latter, and no barrier between those two was calculated. In RPBE, another of the path's saddles or minima gives a larger value, which is the one given.", "eV": {"r²SCAN+rVV10": 0.71, "CCSD(T) on a cluster": 0.73, "HSE06-D3(BJ)": 0.59, "rev-vdW-DF2": 0.71, "RPBE": 0.75, "ωB97M-V on a cluster": 0.71}, "agreement": "The slab's 3 methods with dispersion span 0.12 eV, or 17% of r²SCAN+rVV10's value.", "zero_point_term_to_add_eV": {"r²SCAN+rVV10": 0.02}}, {"quantity": "saddle's energy from the gas", "definition": "The energy of the saddle less that of the reactants apart. It's negative where the saddle lies below the gas's level.", "eV": {"r²SCAN+rVV10": 0.43, "CCSD(T) on a cluster": 0.47, "HSE06-D3(BJ)": 0.4, "rev-vdW-DF2": 0.5, "RPBE": 1.01, "ωB97M-V on a cluster": 0.47}, "agreement": "The slab's 3 methods with dispersion agree on the sign, and span 0.10 eV, or 23% of r²SCAN+rVV10's value. RPBE, without dispersion, has the same sign as r²SCAN+rVV10.", "zero_point_term_to_add_eV": {"r²SCAN+rVV10": 0.07}}, {"quantity": "reverse barrier", "definition": "The energy of the saddle less that of the path's end.", "eV": {"r²SCAN+rVV10": 0.78, "CCSD(T) on a cluster": 1.0, "HSE06-D3(BJ)": 0.88, "rev-vdW-DF2": 0.71, "RPBE": 0.7, "ωB97M-V on a cluster": 1.05}, "agreement": "The slab's 3 methods with dispersion span 0.17 eV, or 22% of r²SCAN+rVV10's value.", "zero_point_term_to_add_eV": {"r²SCAN+rVV10": -0.01}}, {"quantity": "largest rise", "definition": "Each method's own largest rise from one state to a later one, between the reactants and the products, among the states that it calculated. In r²SCAN+rVV10 it's from the adsorbed complex to the saddle.", "eV": {"r²SCAN+rVV10": 0.71, "CCSD(T) on a cluster": 0.73, "HSE06-D3(BJ)": 0.59, "rev-vdW-DF2": 0.71, "RPBE": 1.01, "ωB97M-V on a cluster": 0.71}, "agreement": "The slab's 3 methods with dispersion span 0.12 eV, or 17% of r²SCAN+rVV10's value.", "zero_point_term_to_add_eV": {"r²SCAN+rVV10": 0.02}}, {"quantity": "adsorption energy", "definition": "The energy of the adsorbed complex less that of the reactants apart. It's negative where the gas binds, before it reacts. Only places near the reacting sites were searched.", "eV": {"r²SCAN+rVV10": -0.28, "CCSD(T) on a cluster": -0.26, "HSE06-D3(BJ)": -0.19, "rev-vdW-DF2": -0.21, "RPBE": 0.54, "ωB97M-V on a cluster": -0.24}, "agreement": "The slab's 3 methods with dispersion agree on the sign, and span 0.09 eV, or 32% of r²SCAN+rVV10's value. RPBE, without dispersion, has the opposite sign to r²SCAN+rVV10.", "zero_point_term_to_add_eV": {"r²SCAN+rVV10": 0.05}}, {"quantity": "reaction energy", "definition": "The energy of the products apart less that of the reactants apart. It's negative where the step releases energy. The surface after was relaxed from this path's end, and may not be in its lowest form.", "eV": {"r²SCAN+rVV10": 0.13, "CCSD(T) on a cluster": -0.06, "HSE06-D3(BJ)": 0.0, "rev-vdW-DF2": 0.2, "RPBE": -0.06, "ωB97M-V on a cluster": -0.14}, "agreement": "The slab's 3 methods with dispersion span 0.20 eV, or 154% of r²SCAN+rVV10's value. RPBE, without dispersion, has the opposite sign to r²SCAN+rVV10. CCSD(T) on a cluster has the opposite sign to r²SCAN+rVV10. ωB97M-V on a cluster has the opposite sign to r²SCAN+rVV10.", "zero_point_term_to_add_eV": {"r²SCAN+rVV10": 0.04}}, {"quantity": "reaction energy before anything leaves", "definition": "The energy of the path's end less that of the reactants apart.", "eV": {"r²SCAN+rVV10": -0.35, "CCSD(T) on a cluster": -0.53, "HSE06-D3(BJ)": -0.48, "rev-vdW-DF2": -0.21, "RPBE": 0.31, "ωB97M-V on a cluster": -0.59}, "agreement": "The slab's 3 methods with dispersion agree on the sign, and span 0.27 eV, or 77% of r²SCAN+rVV10's value. RPBE, without dispersion, has the opposite sign to r²SCAN+rVV10.", "zero_point_term_to_add_eV": {"r²SCAN+rVV10": 0.09}}, {"quantity": "desorption energy of what leaves", "definition": "The energy of the products apart less that of the path's end. It includes the surface's relaxation afterwards, and no barrier to it was searched for.", "eV": {"r²SCAN+rVV10": 0.48, "CCSD(T) on a cluster": 0.47, "HSE06-D3(BJ)": 0.48, "rev-vdW-DF2": 0.41, "RPBE": -0.36, "ωB97M-V on a cluster": 0.45}, "agreement": "The slab's 3 methods with dispersion agree on the sign, and span 0.07 eV, or 15% of r²SCAN+rVV10's value. RPBE, without dispersion, has the opposite sign to r²SCAN+rVV10.", "zero_point_term_to_add_eV": {"r²SCAN+rVV10": -0.05}}], "rate_constants": {"about": "log₁₀ of rates in s⁻¹ over one saddle at one site, by harmonic transition-state theory. Each takes its method's energies, and r²SCAN+rVV10's quantum vibrations of the atoms that the zero-point terms cover, with those under 50 cm⁻¹ raised to that. The spread is that of the methods with dispersion. It isn't the whole error, since tunnelling, other paths, anharmonic motion and the other atoms' entropy are left out. None is given where a barrier is too low for the theory, or from a molecule that the method binds by under 3kT. They haven't been checked against measurements, and aren't rates of growth or etching.", "tables": [{"of": "From the gas over the saddle. It's for a free site and an ideal gas at 1 Torr, and holds while adsorbed molecules mostly desorb again. None is given where they would mostly fill the site.", "rates": [{"celsius": 100, "log10_per_second": {"r²SCAN+rVV10": -4.6, "CCSD(T) on a cluster": -5.0, "HSE06-D3(BJ)": -4.1, "rev-vdW-DF2": -5.5, "RPBE": -12.4, "ωB97M-V on a cluster": -5.0}, "spread_in_decades": 1.4}, {"celsius": 200, "log10_per_second": {"r²SCAN+rVV10": -3.2, "CCSD(T) on a cluster": -3.5, "HSE06-D3(BJ)": -2.8, "rev-vdW-DF2": -3.9, "RPBE": -9.3, "ωB97M-V on a cluster": -3.5}, "spread_in_decades": 1.1}, {"celsius": 300, "log10_per_second": {"r²SCAN+rVV10": -2.2, "CCSD(T) on a cluster": -2.5, "HSE06-D3(BJ)": -1.9, "rev-vdW-DF2": -2.8, "RPBE": -7.3, "ωB97M-V on a cluster": -2.5}, "spread_in_decades": 0.9}, {"celsius": 400, "log10_per_second": {"r²SCAN+rVV10": -1.5, "CCSD(T) on a cluster": -1.7, "HSE06-D3(BJ)": -1.2, "rev-vdW-DF2": -2.0, "RPBE": -5.8, "ωB97M-V on a cluster": -1.7}, "spread_in_decades": 0.8}]}, {"of": "From the adsorbed complex over the saddle. The molecule can desorb instead, so this doesn't rank gases by how readily they react. In RPBE another saddle or minimum gives a larger rise, so there the step is probably slower.", "rates": [{"celsius": 100, "log10_per_second": {"r²SCAN+rVV10": 2.3, "CCSD(T) on a cluster": 2.0, "HSE06-D3(BJ)": 3.9, "rev-vdW-DF2": 2.3, "RPBE": null, "ωB97M-V on a cluster": 2.3}, "spread_in_decades": 1.9}, {"celsius": 200, "log10_per_second": {"r²SCAN+rVV10": 4.3, "CCSD(T) on a cluster": 4.1, "HSE06-D3(BJ)": 5.6, "rev-vdW-DF2": 4.3, "RPBE": null, "ωB97M-V on a cluster": 4.4}, "spread_in_decades": 1.5}, {"celsius": 300, "log10_per_second": {"r²SCAN+rVV10": 5.6, "CCSD(T) on a cluster": 5.5, "HSE06-D3(BJ)": null, "rev-vdW-DF2": 5.7, "RPBE": null, "ωB97M-V on a cluster": 5.7}}, {"celsius": 400, "log10_per_second": {"r²SCAN+rVV10": 6.5, "CCSD(T) on a cluster": 6.4, "HSE06-D3(BJ)": null, "rev-vdW-DF2": null, "RPBE": null, "ωB97M-V on a cluster": 6.6}}]}, {"of": "Backwards from the path's end over the saddle. The molecule can desorb instead, so this doesn't rank gases by how readily they react.", "rates": [{"celsius": 100, "log10_per_second": {"r²SCAN+rVV10": 1.5, "CCSD(T) on a cluster": -1.4, "HSE06-D3(BJ)": 0.2, "rev-vdW-DF2": 2.4, "RPBE": null, "ωB97M-V on a cluster": -2.2}, "spread_in_decades": 4.6}, {"celsius": 200, "log10_per_second": {"r²SCAN+rVV10": 3.7, "CCSD(T) on a cluster": 1.4, "HSE06-D3(BJ)": 2.6, "rev-vdW-DF2": 4.4, "RPBE": null, "ωB97M-V on a cluster": 0.8}, "spread_in_decades": 3.6}, {"celsius": 300, "log10_per_second": {"r²SCAN+rVV10": 5.2, "CCSD(T) on a cluster": 3.3, "HSE06-D3(BJ)": 4.3, "rev-vdW-DF2": 5.7, "RPBE": null, "ωB97M-V on a cluster": 2.8}, "spread_in_decades": 2.9}, {"celsius": 400, "log10_per_second": {"r²SCAN+rVV10": 6.2, "CCSD(T) on a cluster": 4.6, "HSE06-D3(BJ)": 5.4, "rev-vdW-DF2": 6.7, "RPBE": null, "ωB97M-V on a cluster": 4.1}, "spread_in_decades": 2.6}]}]}, "notes": ["A separate search over sites and conformers found no product of this equation alone that lies more than 0.05 eV below this path's.", "HSE06-D3(BJ)'s values, and those on a cluster that build on them, are less sure, since the program warned of the saddle (dispersion reference change)."], "states": {"about": "All of these are r²SCAN+rVV10's, unless a key names another method. An atom's number is its place in the cell, and a bonded neighbour is any atom within about 1.3 times the sum of the covalent radii, which at a saddle can be a mere contact. Energies count from the surface before the step, with any arriving gas far away. An imaginary wavenumber is from DFT's curvature along a direction that the optimiser's model gave, so its size is a lower limit. Stiff vibrations are the harmonic ones above 1300 cm⁻¹, of the atoms around the reacting bonds alone. Atoms' moments are Hirshfeld's. A slab's gap and edges are those of the whole thin slab at its k-points, surface states and underside included, so they aren't the material's own. Where a molecule has no bound empty level, its LUMO is a state of its box. The dipole is the whole cell's, and is positive where its positive end is on top.", "in_order": [{"state": "the surface before the step", "is": "a minimum", "lengths_Å": {"Mo112–Cl114": 2.29}, "bonded_neighbours_Å": {"Mo112": "O98 1.79, Cl115 2.25, Cl116 2.25, Cl114 2.29, Cl113 2.39", "Cl114": "Mo112 2.29"}, "bader_charges_e": {"Mo112": 2.23, "Cl114": -0.43}, "moments_muB": {"cell": 1.0, "Mo112": 0.78}, "gap_eV": {"r²SCAN+rVV10": 0.9, "HSE06-D3(BJ)": 2.12}, "band_edges_from_the_vacuum_eV": {"r²SCAN+rVV10": {"highest_filled": -6.77, "lowest_empty": -5.87}, "HSE06-D3(BJ)": {"highest_filled": -7.68, "lowest_empty": -5.55}}, "dipole_e_Å": -0.21}, {"state": "the arriving gas", "is": "a molecule of SiH₄", "lengths_Å": {"H118–Si117": 1.48}, "stiff_vibrations_per_cm": [2237, 2242, 2242, 2244], "bonded_neighbours_Å": {"Si117": "H118 1.48, H120 1.48, H119 1.48, H121 1.48", "H118": "Si117 1.48"}, "bader_charges_e": {"Si117": 2.77, "H118": -0.69}, "homo_lumo_gap_eV": {"r²SCAN+rVV10": 8.81, "HSE06-D3(BJ)": 9.02}}, {"state": "the adsorbed complex", "is": "a minimum off the path, the lowest that was found with the gas whole, which may lie at another site", "energy_eV": -0.28, "lengths_Å": {"H118–Si117": 1.48, "Si117–O107": 3.3, "Si117–O108": 3.49}, "stiff_vibrations_per_cm": [2231, 2232, 2240, 2242], "bonded_neighbours_Å": {"O107": "H110 0.96, Si83 1.61", "O108": "H111 0.96, Si84 1.62", "Si117": "H121 1.48, H118 1.48, H119 1.48, H120 1.48", "H118": "Si117 1.48"}, "bader_charges_e": {"O107": -1.45, "O108": -1.45, "Si117": 2.77, "H118": -0.69, "sum over the atoms from the gas": 0.01}, "moments_muB": {"cell": 1.0, "Mo112": 0.8}, "gap_eV": {"r²SCAN+rVV10": 0.95, "HSE06-D3(BJ)": 2.16}, "dipole_e_Å": -0.44, "other_bonds_since_the_reactants": "O105–Mo112 formed"}, {"state": "the path's start", "is": "a minimum", "energy_eV": -0.16, "lengths_Å": {"Mo112–H118": 2.16, "Si117–Cl114": 3.39, "H118–Si117": 1.51, "Mo112–Cl114": 2.29}, "stiff_vibrations_per_cm": [2131, 2247, 2280, 2293], "bonded_neighbours_Å": {"Mo112": "O98 1.78, H118 2.16, Cl114 2.29, Cl115 2.30, Cl116 2.31, Cl113 2.36", "Cl114": "Mo112 2.29", "Si117": "H120 1.47, H121 1.47, H119 1.48, H118 1.51", "H118": "Si117 1.51, Mo112 2.16"}, "bader_charges_e": {"Mo112": 2.23, "Cl114": -0.45, "Si117": 2.77, "H118": -0.69, "sum over the atoms from the gas": 0.07}, "moments_muB": {"cell": 1.0, "Mo112": 0.79}, "gap_eV": {"r²SCAN+rVV10": 0.98, "HSE06-D3(BJ)": 2.22}, "dipole_e_Å": 0.14}, {"state": "the saddle", "is": "a saddle", "energy_eV": 0.43, "lengths_Å": {"Mo112–H118": 1.8, "Si117–Cl114": 2.46, "H118–Si117": 1.63, "Mo112–Cl114": 2.51}, "angles_deg": {"Si117–H118–Mo112": 133, "Cl114–Mo112–H118": 68, "H118–Si117–Cl114": 72, "Mo112–Cl114–Si117": 79}, "imaginary_wavenumber_per_cm": 145, "stiff_vibrations_per_cm": [1839, 2142, 2264, 2293], "bonded_neighbours_Å": {"Mo112": "O98 1.80, H118 1.80, Cl115 2.29, Cl116 2.30, Cl113 2.34, Cl114 2.51", "Cl114": "Si117 2.46, Mo112 2.51", "Si117": "H121 1.47, H120 1.47, H119 1.50, H118 1.63, Cl114 2.46", "H118": "Si117 1.63, Mo112 1.80"}, "bader_charges_e": {"Mo112": 2.17, "Cl114": -0.59, "Si117": 2.78, "H118": -0.53}, "moments_muB": {"cell": 1.0, "Mo112": 0.81}, "gap_eV": {"r²SCAN+rVV10": 1.26, "HSE06-D3(BJ)": 2.47}, "dipole_e_Å": 0.05}, {"state": "the path's end", "is": "a minimum", "energy_eV": -0.35, "lengths_Å": {"Mo112–H118": 1.67, "Si117–Cl114": 2.1, "H118–Si117": 2.8, "Mo112–Cl114": 2.83}, "stiff_vibrations_per_cm": [1985, 2259, 2284, 2300], "bonded_neighbours_Å": {"Mo112": "H118 1.67, O98 1.83, Cl115 2.29, Cl116 2.29, Cl113 2.31, Cl114 2.83", "Cl114": "Si117 2.10, Mo112 2.83", "Si117": "H121 1.47, H119 1.47, H120 1.48, Cl114 2.10", "H118": "Mo112 1.67"}, "bader_charges_e": {"Mo112": 2.08, "Cl114": -0.72, "Si117": 2.83, "H118": -0.21}, "moments_muB": {"cell": 1.0, "Mo112": 0.81}, "gap_eV": {"r²SCAN+rVV10": 1.54, "HSE06-D3(BJ)": 2.78}, "dipole_e_Å": 0.06}, {"state": "the surface after the step", "is": "a minimum", "lengths_Å": {"Mo112–H118": 1.66}, "stiff_vibrations_per_cm": [2006], "bonded_neighbours_Å": {"Mo112": "H118 1.66, O98 1.79, Cl115 2.28, Cl116 2.28, Cl113 2.32", "H118": "Mo112 1.66"}, "bader_charges_e": {"Mo112": 2.07, "H118": -0.18}, "moments_muB": {"cell": 1.0, "Mo112": 0.8}, "gap_eV": {"r²SCAN+rVV10": 1.52, "HSE06-D3(BJ)": 2.77}, "band_edges_from_the_vacuum_eV": {"r²SCAN+rVV10": {"highest_filled": -6.47, "lowest_empty": -4.95}, "HSE06-D3(BJ)": {"highest_filled": -7.34, "lowest_empty": -4.57}}, "dipole_e_Å": -0.21}, {"state": "the leaving gas", "is": "a molecule of SiH₃Cl", "lengths_Å": {"Si117–Cl114": 2.05}, "stiff_vibrations_per_cm": [2248, 2256, 2257], "bonded_neighbours_Å": {"Cl114": "Si117 2.05", "Si117": "H119 1.48, H121 1.48, H120 1.48, Cl114 2.05"}, "bader_charges_e": {"Cl114": -0.79, "Si117": 2.84}, "homo_lumo_gap_eV": {"r²SCAN+rVV10": 7.31, "HSE06-D3(BJ)": 7.87}}]}, "structures": {"about": "Positions in Å of the reacting groups and the atoms that hold them, with the vacuum along +z. The slab is periodic in its plane, so two bonded atoms may be printed a cell apart. The minima and saddles are r²SCAN+rVV10's.", "the path's start": "O98 1.24 11.16 13.79; Mo112 1.12 10.98 15.56; Cl113 2.64 12.66 16.22; Cl114 -0.41 9.28 15.69; Cl115 2.78 9.45 15.97; Cl116 -0.57 12.44 16.13; Si117 0.50 10.10 18.85; H118 1.11 10.88 17.71; H119 1.13 10.68 20.06; H120 0.86 8.68 18.67; H121 -0.96 10.33 18.83", "the saddle": "O98 1.33 11.14 13.83; Mo112 1.22 11.06 15.62; Cl113 2.66 12.83 16.14; Cl114 -0.28 9.14 15.01; Cl115 2.89 9.66 16.32; Cl116 -0.53 12.42 16.24; Si117 -0.81 9.41 17.39; H118 0.58 10.22 17.08; H119 -0.69 10.15 18.69; H120 -0.40 8.02 17.62; H121 -2.18 9.66 16.93", "the path's end": "O98 1.29 11.13 13.83; Mo112 1.26 11.13 15.66; Cl113 2.68 12.86 16.21; Cl114 -0.42 8.98 14.89; Cl115 2.86 9.63 16.31; Cl116 -0.56 12.40 16.25; Si117 -1.52 8.34 16.56; H118 0.52 10.24 16.86; H119 -2.41 9.45 16.95; H120 -0.53 8.03 17.61; H121 -2.25 7.14 16.11"}, "run_times": ["search for the lowest product with the learned potential PET-MAD and D3(BJ), 2 runs (118 to 121 atoms): 513 to 827 s each on 16 vCPUs (AMD EPYC).", "first guesses at the step's saddles with the learned potential PET-MAD and D3(BJ), 2 runs (118 to 121 atoms): 369 to 398 s each on 16 vCPUs (AMD EPYC).", "relaxations with a learned potential, and not DFT, 3 runs (116 to 121 atoms): 10 to 39 s each on one shared H100.", "checks of the proposed structures with the learned potential PET-MAD and D3(BJ), 3 runs (118 to 121 atoms): 42 to 361 s each on 8 vCPUs (AMD EPYC).", "r²SCAN+rVV10 relaxation in our DFT code, with the learned potential PET-MAD choosing the steps, 15 runs (112 to 121 atoms): 25 to 606 s each on 16 vCPUs (AMD EPYC, AMD EPYC 9755).", "r²SCAN+rVV10 single point in our DFT code, with a search for lower electronic states, 18 runs (112 to 121 atoms): 40 to 534 s each on 16 vCPUs (AMD EPYC, AMD EPYC 9755, Intel Xeon).", "r²SCAN+rVV10 relaxation of a molecule in our DFT code, with the learned potential PET-MAD choosing the steps, 3 runs (5 to 6 atoms): 18 to 64 s each on 8 vCPUs (AMD EPYC).", "r²SCAN+rVV10 single point of a molecule in our DFT code, with a search for lower electronic states, 3 runs (5 to 6 atoms): 25 to 55 s each on 8 vCPUs (AMD EPYC).", "search for the step's paths with the learned potential PET-MAD and D3(BJ) (121 atoms): 2,914 s on 16 vCPUs (AMD EPYC).", "searches for saddles and their ends with a learned potential, and not DFT, 3 runs (121 atoms): 21 to 127 s each on one shared H100.", "turning groups about their bonds, with no energies: 3 s on 4 vCPUs (AMD EPYC).", "r²SCAN+rVV10 search for saddles and their ends in our DFT code, with the learned potential PET-MAD choosing the steps (121 atoms): 2,444 s on 16 vCPUs (AMD EPYC).", "rev-vdW-DF2 single point of a molecule in our DFT code, with a search for lower electronic states, 2 runs (5 atoms): 14 to 21 s each on 8 vCPUs (AMD EPYC).", "RPBE single point of a molecule in our DFT code, with a search for lower electronic states, 2 runs (5 atoms): 8 to 9 s each on 8 vCPUs (AMD EPYC).", "HSE06-D3(BJ) single point of a molecule in our DFT code, with a search for lower electronic states, 2 runs (5 atoms): 15 to 17 s each on 8 vCPUs (AMD EPYC).", "rev-vdW-DF2 single point in our DFT code, with a search for lower electronic states (116 atoms): 110 s on 16 vCPUs (AMD EPYC).", "RPBE single point in our DFT code, with a search for lower electronic states (116 atoms): 99 s on 16 vCPUs (AMD EPYC).", "HSE06-D3(BJ) single point in our DFT code, with a search for lower electronic states (116 atoms): 17 s on one H200.", "rev-vdW-DF2 single points on 5 structures in our DFT code, with a search for lower electronic states (121 atoms): 659 s on 16 vCPUs (AMD EPYC 9755).", "RPBE single points on 5 structures in our DFT code, with a search for lower electronic states (121 atoms): 494 s on 16 vCPUs (AMD EPYC 9755).", "HSE06-D3(BJ) single points on 5 structures in our DFT code, with a search for lower electronic states (121 atoms): 79 s on one H100.", "r²SCAN+rVV10 force constants by finite differences in our DFT code, 6 runs (116 to 121 atoms): 640 to 2,345 s each on 16 vCPUs (AMD EPYC, AMD EPYC 9755).", "r²SCAN+rVV10 force constants by finite differences in our DFT code, 2 runs (5 atoms): 65 to 125 s each on 8 vCPUs (AMD EPYC).", "search for paths from the adsorbed complex with the learned potential PET-MAD and D3(BJ) (121 atoms): 3,571 s on 8 vCPUs (AMD EPYC 9755).", "r²SCAN+rVV10 search for a saddle in our DFT code, with the learned potential PET-MAD choosing the steps (121 atoms): 991 s on 16 vCPUs (AMD EPYC 9755).", "single points of a molecule or a capped cluster in HSE06-D3(BJ), ωB97M-V, r²SCAN+rVV10, in a triple-zeta basis, in our DFT code, 8 runs (5 to 18 atoms): 6 to 211 s each on 8 vCPUs (AMD EPYC, AMD EPYC 9755, Intel Xeon).", "CCSD(T) of a molecule or a capped cluster in a triple-zeta basis, with MP2 in a quadruple-zeta one, in our DFT code, 2 runs (13 atoms): 496 to 1,195 s each on 16 vCPUs (AMD EPYC 9755, Intel Xeon).", "CCSD(T) of a molecule or a capped cluster in a triple-zeta basis, with MP2 in a quadruple-zeta one, in our DFT code, 2 runs (5 atoms): 6 to 9 s each on 8 vCPUs (AMD EPYC).", "CCSD(T) of a molecule or a capped cluster in a triple-zeta basis, with MP2 in a quadruple-zeta one, in our DFT code, 4 runs (18 atoms): 906 to 1,533 s each on 32 vCPUs (AMD EPYC 9755)."]}